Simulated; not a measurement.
{"formula": "FeCr2O4", "space_group": "Fd-3m", "property": "the elastic constants, and the bulk, shear and Young's moduli", "method": {"name": "small strains, starting from the crystal as relaxed in rev-vdW-DF2", "program": "VASP 6.6.1", "run_in": "rev-vdW-DF2", "as_run": ["VASP strained the relaxed crystal, in rev-vdW-DF2."], "in_general": "The cell is strained slightly along each independent direction, its atoms are relaxed, and the elastic constants are read from the stresses, in the ground state's own method and magnetic order. The moduli are Hill's means for a dense polycrystal at 0 K. They say how a perfect crystal gives at first, and nothing of when it yields or breaks. Our DFT code, VASP or ABINIT gives the forces and stresses, and our own scripts fit the constants to them. Outside our DFT code they also relax the atoms, and they correct VASP's stress for its cutoff.", "caveats": ["The ground state's runs didn't search the filling of the open d or f shell, so a state of lower energy, perhaps with a gap, may have been missed."]}, "notes": ["VASP strained the relaxed crystal, in rev-vdW-DF2."], "values": {"bulk_modulus_in_GPa": 186, "shear_modulus_in_GPa": 60, "Young's_modulus_in_GPa": 162}, "structure": {"origin_choice": 2, "cell": {"a": 8.325}, "sites": [["Fe", "8a", 0.125, 0.125, 0.125], ["Cr", "16d", 0.5, 0.5, 0.5], ["O", "32e", 0.2606, 0.2606, 0.2606]], "relaxed_in": "rev-vdW-DF2", "starting_structure": "a measured one from the Crystallography Open Database"}, "notes_on_the_results": {"notes": ["Elastic constants in GPa (atoms relaxed under strains of about 2%, averaged over magnetic domains): C₁₁ = 248, C₁₂ = 155, C₄₄ = 70.7.", "A polycrystal, by Hill's mean: bulk modulus 186 GPa, shear modulus 59.6 GPa, Young's modulus 162 GPa, Poisson's ratio 0.36."]}, "run_times": {"this_calculation": ["The learned potential PET-OMat, finite-difference Hessian to precondition DFT's relaxation, 5 runs (14 atoms): 12 to 13 s each on 4 vCPUs (AMD EPYC), summing to 62 s.", "VASP, rev-vdW-DF2 relaxation in a fixed cell for the elastic constants, 5 runs (14 atoms, 10×10×10 k-mesh, spin-polarised): from 20 min (2 steps) to 2.3 h (5 steps) on 16 vCPUs, summing to 8.0 h.", "Together these used 128 vCPU-hours."]}}